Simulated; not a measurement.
{"formula": "AgAu2Sn3", "space_group": "Pnma", "property": "Mössbauer parameters", "of": {"nucleus": "197Au"}, "method": {"name": "r²SCAN", "program": "dft", "known_error": "Those of linear gold(I) were 11 to 38% too small, and those of square-planar gold(III) up to 1.9 mm/s off, most of all where the measured one is near zero."}, "notes": ["Spin–orbit coupling is left out, which can move the gradients at and beside Au and Sn. In our tests it moved some heavy elements' by next to nothing, and Bi's in Bi₂Se₃ by over half.", "Where the asymmetry is near 1, the signs and Vzz's axis say little.", "The line was fitted to shifts from −1.47 to +2.45 mm/s, so one outside that range may be further off."], "caution": "Some of these results are doubtful; see the notes after them.", "structure": {"cell": {"a": 15.669, "b": 4.414, "c": 7.788}, "sites": [["Ag", "4c", 0.1032, 0.25, 0.0778], ["Au", "4c", 0.2959, 0.25, 0.0578], ["Au", "4c", 0.4902, 0.25, 0.7382], ["Sn", "4c", 0.0905, 0.25, 0.4605], ["Sn", "4c", 0.287, 0.25, 0.7029], ["Sn", "4c", 0.4037, 0.25, 0.3419]], "relaxed_in": "r²SCAN", "starting_structure": "a calculated one from the Alexandria database"}, "values": {"sites": {"Au1": {"isomer_shift_mm_per_s": null, "quadrupole_splitting_mm_per_s": -0.67, "Vzz_1e21_V_per_m2": -5.99, "asymmetry": 0.62, "Vzz_axis": "towards a neighbouring Sn"}, "Au2": {"isomer_shift_mm_per_s": null, "quadrupole_splitting_mm_per_s": -0.48, "Vzz_1e21_V_per_m2": -4.0, "asymmetry": 0.91, "Vzz_axis": "along b"}}}, "ground_state": {"method": "r²SCAN", "program": "dft", "energy_above_hull_meV_per_atom": 59, "magnetic_order": "none"}, "notes_on_the_results": {"notes": ["The parameters are for atoms at rest. Velocities are for the γ ray of 77.3 keV. The splitting has the sign of eQVzz, for the ground level's tabulated quadrupole moment Q of +547 mb (Stone, IAEA, INDC(NDS)-0833, 2021). A site's number counts its element's sites in the structure's order.", "At Au1 the isomer shift comes out as +3.49 mm/s.", "At Au1, a coarser mesh of k-points changes the quadrupole splitting by 0.04 mm/s.", "At Au2 the isomer shift comes out as +2.85 mm/s.", "At Au2, a coarser mesh of k-points changes the quadrupole splitting by 0.06 mm/s.", "By Löwdin's projections in the DFT code, Au1's d orbitals hold 9.62 electrons, and dxy + dx²−y² − (dxz + dyz)/2 − dz² is +0.01, with z along the axis of Vzz; Au2's d orbitals hold 9.66 electrons, and dxy + dx²−y² − (dxz + dyz)/2 − dz² is +0.03, with z along the axis of Vzz. These counts move charge from anions to cations, so they compare only between sites with like neighbours, and to about 0.03 electron. A positive imbalance makes Vzz more positive, but uneven p orbitals, which aren't counted, often outweigh it.", "The isomer shift is against a source in Pt, from the density at the nucleus by a straight line that is fitted to the measured shifts of 12 sites. It misses those by nearly a fifth of their range, so the shift isn't given as a value.", "The remaining notes are on the crystal's structure and ground state.", "The crystal's relaxation moved far from the starting structure."]}, "run_times": {"this_property": ["r²SCAN single point with electric field gradients (24 atoms, 360 k-points): 48 s on 16 vCPUs (Intel Xeon).", "r²SCAN single point with electric field gradients on a coarser k-mesh as a check (24 atoms, 180 k-points): 3.1 min on 4 vCPUs (Intel Xeon).", "r²SCAN single point (24 atoms, 180 k-points): 72 s on 16 vCPUs (Intel Xeon).", "Together these used 44 vCPU-minutes."]}}